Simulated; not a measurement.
{"formula": "SmFeO3", "space_group": "Pnma", "property": "relaxed structure and ground state", "method": {"name": "B3LYP", "program": "our DFT code", "in_general": "The crystal is relaxed with density functional theory in our DFT code, a plane-wave PAW code, using B3LYP, a hybrid functional that was fitted to molecules, with a fifth of exact exchange, with spin. DFT starts from a learned potential's guess (PET-MAD or PET-OMat) where that lies near the starting structure, and from the starting structure too where the guess goes far. A few collinear magnetic orders are tried wherever a moment survives, and the relaxation keeps the starting symmetry unless such an order lowers it. All this is at 0 K, for perfectly ordered crystals, without zero-point energy, spin–orbit coupling, a Hubbard U or long-range dispersion forces. Here r²SCAN relaxes each crystal first and searches its magnetic orders. B3LYP then relaxes it again on a coarser k-mesh, and its energy is corrected to the usual mesh by the change that r²SCAN shows between the two. In HSE06, where we tested it, that leaves an error of about 2 meV per atom in an insulator, and up to 20 in a metal. Where both functionals give a crystal no moments and a gap of over 0.15 eV, and r²SCAN shows that the coarser mesh displaces its structure, that is corrected in the same way.", "caveats": ["Sm's empty 4f level may really lie below the conduction band, and narrow the gap.", "Holding 4f in the core can leave false steps in formation energy against La and Lu, which keep it in the valence. We haven't measured them in B3LYP. A frozen 4f shell overstates the lanthanides' contraction. In our r²SCAN tests against measured cells, insulators' volumes were typically 2% too large with Pr or Nd and 1 to 2% too small with Dy to Tm, against 0.5% too large with Y, La or Lu.", "Our PAW files hold the 4f electrons of Sm in the core, as those of a trivalent ion, so its 4f moments and levels are left out unless a method treats that shell by name."]}, "notes": ["Sm is calculated as trivalent, with its 4f electrons held in the core, so their moment and levels are left out. Its PAW file is pslibrary's, regenerated by Quantum ESPRESSO 7.5's atomic code with an added f projector that was set by agreement with VASP."], "values": {"volume_Å3_per_atom": 11.96, "density_g_per_cm3": 7.06, "formation_energy_eV_per_atom": -2.807, "band_gap_eV": 3.52, "least_direct_gap_eV": 3.52, "magnetic_order_without_4f_moments": "antiferromagnetic", "net_spin_moment_without_4f_moments_μB_per_formula_unit": 0.0, "largest_atomic_spin_moment_without_4f_moments_μB": 3.92}, "structure": {"cell": {"a": 5.681, "b": 7.763, "c": 5.422}, "sites": [["Sm", "4c", 0.0626, 0.25, 0.5156], ["Fe", "4a", 0, 0, 0], ["O", "4c", 0.4678, 0.25, 0.4008], ["O", "8d", 0.2002, 0.5519, 0.3]], "relaxed_in": "B3LYP", "starting_structure": "a measured one from the Crystallography Open Database", "before_relaxation": {"space_group": "Pnma", "cell": {"a": 5.592, "b": 7.706, "c": 5.398}, "sites": [["Sm", "4c", 0.0555, 0.25, 0.5147], ["Fe", "4a", 0, 0, 0], ["O", "4c", 0.474, 0.25, 0.408], ["O", "8d", 0.199, 0.545, 0.303]]}}, "measured": ["Measured at an unlisted temperature: a = 5.592 Å, b = 7.706 Å and c = 5.398 Å (Sangaletti et al., Journal of the European Ceramic Society 21, 719, 2001; COD 1526441). The relaxed volume is 2.8% larger. In the measured cell, the relaxed fractional coordinates put every atom within 0.06 Å of its measured place."], "notes_on_the_results": {"notes": ["Relaxed SmFeO₃: space group Pnma, 20 atoms in the primitive cell, 11.96 Å³ per atom, 7.06 g/cm³", "Neighbours: Sm has 8 O at 2.32 to 2.73 Å [1 more O at 3.21 Å]. Fe has 6 O (2 at 2.02, 2 at 2.03 and 2 at 2.06 Å) [FeO₆ octahedron]. O1 has 2 Fe at 2.02 Å (147° apart) and 2 Sm at 2.32 and 2.38 Å. O2 has 2 Fe at 2.03 and 2.06 Å (148° apart) and 3 Sm (1 at 2.36, 1 at 2.56 and 1 at 2.73 Å). The shortest Sm–Fe distance is 3.15 Å, Sm–Sm 3.81 Å and Fe–Fe 3.88 Å.", "Formation energy: −2.807 eV per atom, from rhombohedral Sm (space group R-3m), ferromagnetic bcc Fe (space group Im-3m) and O₂ molecules.", "Holding 4f in the core can leave false steps in formation energy against La and Lu, which keep it in the valence. We haven't measured them in B3LYP. A frozen 4f shell overstates the lanthanides' contraction. In our r²SCAN tests against measured cells, insulators' volumes were typically 2% too large with Pr or Nd and 1 to 2% too small with Dy to Tm, against 0.5% too large with Y, La or Lu. Sm's empty 4f level may really lie below the conduction band, and narrow the gap.", "Magnetism: antiferromagnetic, with no net moment. Spins are opposed in all of the Fe–Fe pairs at 3.88 Å and in all at 3.93 Å. The spins form alternating (110) layers, 2.3 Å apart. The pairs that O bridges at over 140° are Fe–O–Fe at 3.88 Å (147°) and 3.93 Å (148°), all opposed. The moments within atomic spheres, whose radii are about 0.4 of each atom's shortest bond and so grow with it, are Fe ±3.92 μB. Sm's 4f moment is left out, since its 4f electrons are held in the core. r²SCAN searched the magnetic orders from 18 collinear starts, and its best with opposed spins was then relaxed in B3LYP, as were parallel spins. In B3LYP it lies 215 meV per Fe below them. In r²SCAN itself, the best order with opposed spins lies 290 meV per Fe below parallel spins.", "r²SCAN had relaxed the crystal to 11.61 Å³ per atom.", "Band gap (B3LYP): 3.52 eV, direct, at the zone-boundary point k = (0, 0.5, 0.5). On this structure r²SCAN's gap is 1.71 eV, and direct. Here k is in the reciprocal axes of the conventional cell."]}, "run_times": {"this_calculation": ["Our DFT code, r²SCAN single point, 23 runs: from 10 s (20 atoms, 72 k-points, light settings) to 4.1 min (40 atoms, 36 k-points, spin-polarised, light settings) on 4 vCPUs, summing to 23 min.", "Our DFT code, r²SCAN single point, 5 runs (spin-polarised): from 7 s (20 atoms, 72 k-points, light settings) to 26 s (40 atoms, 32 k-points, light settings) on 16 vCPUs, summing to 68 s.", "Our DFT code, r²SCAN relaxation (20 atoms, 90 k-points, spin-polarised, 5 steps): 4 s on one H100 GPU.", "Our DFT code, r²SCAN relaxation (20 atoms, 36 k-points, spin-polarised, 6 steps): 35 s on 4 vCPUs (Intel Xeon Platinum 8259CL).", "Our DFT code, B3LYP single point, 4 runs (20 atoms, 24 k-points, spin-polarised): 87 s to 3.9 min each on 16 vCPUs, summing to 12 min.", "Our DFT code, PBEsol+U single point, 2 runs (20 atoms, 18 k-points, spin-polarised): 11 s each on 4 vCPUs (AMD EPYC).", "Our DFT code, B3LYP relaxation, 2 runs (20 atoms, 24 k-points, spin-polarised, 6 steps): 8.3 to 12 min each on 16 vCPUs.", "Our DFT code, r²SCAN single point with band energies, 3 runs (20 atoms, 180 k-points, spin-polarised): from 11 s (bands at 10 k-points) to 16 s (bands at 93 k-points) on 16 vCPUs (AMD EPYC), summing to 40 s.", "Our DFT code, B3LYP single point with band energies (20 atoms, 36 k-points, bands at 4 k-points, spin-polarised): 4.8 min on 16 vCPUs (Intel Xeon).", "Together these used 12 vCPU-hours and 4 s of an H100."]}}